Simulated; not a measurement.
{"material": "amorphous SiO₂/largely crystalline HfO₂ with an oxide layer of 75% La and 25% Hg", "family": "dipole layers between amorphous silica and largely crystalline hafnia", "design": {"dopant": "La", "codopant": "Hg", "share": 25}, "added_cations_1e14_per_cm2": {"Hg": 1.81, "La": 5.44}, "method": "Learned potentials made this structure. NEP89 quenched the two films, and PET-MAD relaxed them, and then, with every mass set to 25 u, melted the middle of the stack at 5000 K, held it at 3200 K for 4.5 ps, cooled it to 1400 K in 9 ps and then to 100 K, and relaxed it. r²SCAN at 500 eV (PAW, Γ point, dipole correction) then relaxed it for up to 12 steps, towards 0.12 eV/Å. Atoms tagged 0 stayed where the potentials put them, and those tagged 2 moved as one body. The undoped stacks' and crystalline oxides' values were calculated beforehand in the DFT code, with the same PAW files. A threshold shift is the vacuum step of a blank, which is the same stack with a layer of HfO₂, less this stack's.", "check_against_measurements": "This method missed its check: for six elements, differences between mean shifts were 0.32 V off, where 0.25 was allowed and predicting no change gives 0.44. That supports a large change's direction, and not its size. The other quantities are unchecked. No measured shift was compared for Hg.", "limits": "There is no silicon channel, gate metal or fixed charge, and the layer was put at the interface by hand. The potentials have no explicit long-range electrostatics. PET-MAD's energies favour large dipoles more than r²SCAN's do, so it probably exaggerates differences between layers. The slab's free faces can set its gap. The melt's height is fixed by an assumed volume for each oxide, which the added thickness mostly repeats.", "note": "This is one small glass. Its step scatters from glass to glass by 0.6 to 1.2 V, depending on the layer, so only the mean of many is a prediction. A state's shares are as the DFT code divides it among the atoms, and another division would give other shares.", "zero_of_the_shifts": "The blank only adds HfO₂ to HfO₂, which should shift nothing, yet its vacuum step lies 0.26 ± 0.05 V from that of the stack with no layer, for an unknown cause. So the zero of these shifts is unsure by about that much, and those from the blank were mostly more negative than the measured ones.", "threshold_shift_of_all_cells_V": {"mean": -0.756, "standard_error": 0.068, "cells": 102, "mean_from_the_stack_with_no_layer": -0.483}, "r2SCAN": {"vacuum_step_hafnia_less_silica_eV": 0.28, "slab_gap_eV": 0.581, "highest_filled_state_shares": {"Si": 0.0, "O": 0.96, "Hf": 0.04, "La": 0.0, "Hg": 0.0}, "lowest_empty_state_shares": {"Si": 0.02, "O": 0.48, "Hf": 0.02, "La": 0.01, "Hg": 0.46}, "threshold_shift_V": -1.753, "largest_force_left_eV_per_angstrom": 0.258, "dopants": {"Hg": {"effective_coordination_number": 2.37, "oxygen_bond_angstrom": 2.103, "share_of_its_oxygens_on_Si": 0.6, "share_of_its_oxygens_on_Hf": 0.4}, "La": {"effective_coordination_number": 5.28, "oxygen_bond_angstrom": 2.426, "share_of_its_oxygens_on_Si": 0.31, "share_of_its_oxygens_on_Hf": 0.83}}, "Si_O_Si_bridges": 42, "oxygens_on_one_Si": 12, "O_O_bonds": 0}, "structure_from_the_learned_potentials": {"cell_angstrom": [10.5, 10.5, 29.0], "elements": "Si Si O O O O O Si O O Si O O O Si O O O Si O O Si Si O O O O Si O O O O Si O Si O Si O Si O O O O O Si O Si Si Si O O Si Si O O O O O O Si O O O O O Si O Si Si O Si O O O O Hf O Hf Hf Hf O O O O O O Hf Hf Hf O O O Hf Hf Hf O O O O O Hf O O O O Hf Hf O O Hf O Hf O O O Hf Hf O O O Hf Hf O O Hf O Hf Hf O Hf O Hf O O O O O O O O O O O O O O O O La La Hg O La O O O La O O Hg La O La", "tags": "0001110101000000110010010001101100011110110111111000000001011011000101102221221221121121121221121121222211112222121212121211112221221111111122221111111111111111111", "positions_angstrom": [[7.484, 8.54, 6.159], [7.099, 0.85, 6.148], [1.597, 6.34, 5.817], [4.327, 1.922, 10.309], [7.927, 4.529, 12.058], [3.845, 5.064, 18.534], [4.735, 9.194, 8.826], [9.957, 9.87, 10.55], [6.748, 2.186, 5.281], [0.566, 0.529, 10.686], [2.865, 2.581, 6.284], [6.34, 3.605, 7.392], [8.898, 7.745, 6.206], [1.711, 3.65, 5.847], [1.023, 4.974, 6.458], [5.766, 0.5, 7.047], [3.909, 1.189, 12.862], [6.162, 5.093, 14.004], [5.43, 6.338, 5.923], [4.28, 2.982, 5.644], [5.542, 3.291, 12.369], [6.027, 9.98, 8.298], [9.657, 0.68, 7.978], [9.941, 2.786, 11.381], [5.428, 6.012, 7.538], [2.886, 7.628, 7.774], [1.308, 4.886, 8.06], [4.942, 1.832, 11.839], [1.374, 6.342, 10.347], [9.919, 5.189, 6.267], [6.796, 0.222, 9.504], [7.921, 6.847, 10.802], [6.574, 5.019, 8.175], [10.076, 2.051, 8.772], [5.82, 3.424, 5.851], [1.8, 2.742, 10.152], [4.877, 4.591, 17.38], [6.325, 0.936, 11.938], [1.587, 7.787, 11.104], [6.456, 7.503, 5.493], [7.776, 2.896, 14.139], [9.628, 5.065, 9.909], [7.07, 8.876, 7.707], [5.7, 5.891, 16.8], [6.905, 3.879, 13.23], [6.874, 4.683, 9.719], [8.139, 5.237, 10.612], [7.031, 10.321, 11.043], [6.682, 7.386, 11.746], [3.097, 2.569, 7.883], [2.08, 8.963, 5.688], [1.762, 10.338, 6.518], [2.645, 7.499, 6.169], [8.332, 1.097, 7.168], [2.472, 10.2, 7.962], [7.482, 9.965, 5.347], [10.321, 6.966, 8.217], [0.102, 8.52, 11.181], [4.007, 6.961, 5.48], [0.426, 5.764, 9.17], [4.003, 3.806, 16.268], [2.395, 1.121, 5.763], [9.492, 9.916, 9.003], [3.745, 4.408, 9.937], [0.201, 0.15, 6.847], [9.241, 6.435, 7.096], [7.943, 5.784, 7.787], [0.338, 2.109, 10.256], [3.154, 8.936, 8.696], [5.355, 6.562, 11.51], [3.287, 2.954, 9.493], [5.884, 4.93, 5.195], [5.576, 4.239, 21.789], [5.578, 7.74, 21.782], [8.103, 0.746, 21.983], [0.986, 0.704, 19.446], [8.1, 7.744, 21.98], [4.319, 0.739, 23.366], [6.171, 6.835, 15.052], [9.569, 4.242, 23.378], [2.849, 7.736, 21.973], [9.688, 9.996, 19.654], [0.244, 7.301, 14.817], [0.329, 0.752, 21.784], [1.819, 2.133, 15.61], [8.413, 4.03, 17.369], [4.321, 4.237, 23.371], [8.252, 0.835, 19.702], [2.085, 4.128, 15.85], [5.609, 2.491, 23.746], [7.264, 7.439, 13.251], [0.325, 4.239, 21.795], [9.569, 7.742, 23.367], [7.544, 4.277, 19.158], [2.228, 0.435, 16.513], [3.17, 2.485, 23.8], [2.833, 0.595, 18.454], [1.687, 2.496, 20.178], [0.361, 9.494, 23.729], [8.615, 10.144, 11.458], [1.738, 9.49, 22.262], [0.327, 7.738, 21.784], [2.853, 0.742, 21.975], [3.17, 9.487, 23.787], [1.58, 5.839, 20.126], [0.496, 4.084, 19.598], [10.229, 8.079, 19.7], [7.161, 2.51, 20.151], [8.42, 5.997, 23.799], [9.573, 0.743, 23.369], [5.58, 0.749, 21.787], [1.733, 2.489, 22.274], [0.448, 0.64, 17.485], [5.609, 9.49, 23.733], [7.612, 0.696, 17.826], [6.985, 5.992, 22.271], [2.254, 7.216, 14.712], [8.101, 4.243, 21.992], [4.059, 7.782, 19.255], [3.171, 5.992, 23.797], [5.993, 7.889, 19.535], [6.988, 9.494, 22.27], [9.743, 2.224, 19.355], [2.426, 9.279, 15.3], [7.69, 9.139, 16.927], [9.377, 5.27, 19.447], [4.318, 7.737, 23.361], [1.733, 5.987, 22.274], [8.422, 9.493, 23.798], [2.653, 6.612, 18.567], [0.36, 5.994, 23.745], [6.985, 2.493, 22.276], [2.384, 6.278, 16.493], [6.398, 8.994, 15.302], [4.349, 7.435, 14.405], [0.759, 7.507, 18.176], [10.442, 4.081, 15.219], [8.913, 10.182, 15.644], [1.033, 4.299, 17.691], [2.219, 7.501, 12.529], [8.421, 2.492, 23.805], [5.609, 5.991, 23.738], [0.361, 2.489, 23.748], [2.85, 4.238, 21.989], [5.933, 9.07, 17.908], [4.289, 0.636, 16.244], [2.389, 5.156, 14.109], [1.458, 9.344, 20.175], [9.759, 6.009, 16.841], [9.227, 2.094, 16.306], [10.197, 3.464, 13.289], [6.314, 8.93, 11.368], [4.596, 9.909, 14.316], [6.924, 9.634, 20.212], [5.874, 3.524, 18.11], [8.114, 7.313, 15.838], [5.106, 0.978, 18.275], [8.54, 7.948, 18.437], [6.767, 6.02, 19.961], [1.095, 0.654, 13.402], [9.188, 8.668, 14.01], [2.532, 8.701, 10.157], [3.8, 5.215, 12.118]]}, "structure_after_r2SCAN": {"cell_angstrom": [10.5, 10.5, 29.0], "elements": "Si Si O O O O O Si O O Si O O O Si O O O Si O O Si Si O O O O Si O O O O Si O Si O Si O Si O O O O O Si O Si Si Si O O Si Si O O O O O O Si O O O O O Si O Si Si O Si O O O O Hf O Hf Hf Hf O O O O O O Hf Hf Hf O O O Hf Hf Hf O O O O O Hf O O O O Hf Hf O O Hf O Hf O O O Hf Hf O O O Hf Hf O O Hf O Hf Hf O Hf O Hf O O O O O O O O O O O O O O O O La La Hg O La O O O La O O Hg La O La", "tags": "0001110101000000110010010001101100011110110111111000000001011011000101102221221221121121121221121121222211112222121212121211112221221111111122221111111111111111111", "positions_angstrom": [[7.484, 8.54, 6.159], [7.099, 0.85, 6.148], [1.597, 6.34, 5.817], [4.341, 1.855, 10.138], [7.859, 4.568, 12.034], [3.537, 4.875, 18.281], [4.735, 9.194, 8.826], [9.951, 9.905, 10.627], [6.748, 2.186, 5.281], [0.539, 0.602, 10.886], [2.865, 2.581, 6.284], [6.34, 3.605, 7.392], [8.898, 7.745, 6.206], [1.711, 3.65, 5.847], [1.023, 4.974, 6.458], [5.766, 0.5, 7.047], [3.818, 1.147, 12.617], [5.88, 5.01, 13.826], [5.43, 6.338, 5.923], [4.28, 2.982, 5.644], [5.474, 3.268, 12.159], [6.027, 9.98, 8.298], [9.657, 0.68, 7.978], [9.868, 2.846, 11.294], [5.428, 6.012, 7.538], [2.886, 7.628, 7.774], [1.308, 4.886, 8.06], [4.922, 1.815, 11.658], [1.358, 6.372, 10.325], [9.919, 5.189, 6.267], [6.827, 0.228, 9.488], [7.871, 6.856, 10.703], [6.574, 5.019, 8.175], [10.076, 2.051, 8.772], [5.82, 3.424, 5.851], [1.812, 2.679, 10.179], [4.571, 4.377, 17.146], [6.259, 0.91, 11.915], [1.564, 7.808, 11.063], [6.456, 7.503, 5.493], [7.585, 2.834, 13.989], [9.63, 5.072, 9.913], [7.07, 8.876, 7.707], [5.425, 5.659, 16.578], [6.758, 3.856, 13.104], [6.884, 4.63, 9.699], [8.122, 5.246, 10.575], [7.018, 10.326, 11.028], [6.565, 7.342, 11.593], [3.097, 2.569, 7.883], [2.08, 8.963, 5.688], [1.762, 10.338, 6.518], [2.645, 7.499, 6.169], [8.332, 1.097, 7.168], [2.472, 10.2, 7.962], [7.482, 9.965, 5.347], [10.321, 6.966, 8.217], [0.09, 8.554, 11.23], [4.007, 6.961, 5.48], [0.42, 5.766, 9.159], [3.69, 3.612, 16.008], [2.395, 1.121, 5.763], [9.57, 9.966, 9.067], [3.709, 4.381, 9.962], [0.201, 0.15, 6.847], [9.241, 6.435, 7.096], [7.943, 5.784, 7.787], [0.308, 2.154, 10.233], [3.154, 8.936, 8.696], [5.22, 6.644, 11.174], [3.288, 2.952, 9.46], [5.884, 4.93, 5.195], [5.239, 4.102, 21.474], [5.241, 7.603, 21.467], [7.767, 0.609, 21.668], [0.755, 0.618, 19.078], [7.764, 7.607, 21.665], [3.982, 0.602, 23.051], [5.981, 6.725, 14.952], [9.232, 4.105, 23.063], [2.512, 7.599, 21.658], [9.466, 9.902, 19.038], [0.049, 7.225, 14.569], [-0.008, 0.615, 21.47], [1.663, 2.002, 14.941], [8.017, 3.924, 17.104], [3.984, 4.1, 23.057], [8.041, 0.692, 19.492], [1.83, 4.15, 15.617], [5.272, 2.354, 23.431], [7.036, 7.223, 13.118], [-0.012, 4.103, 21.48], [9.233, 7.606, 23.052], [7.221, 4.115, 18.927], [2.122, 0.403, 16.187], [2.833, 2.348, 23.486], [2.618, 0.402, 18.155], [1.406, 2.368, 19.848], [0.024, 9.357, 23.414], [8.594, 10.192, 11.488], [1.401, 9.353, 21.947], [-0.01, 7.601, 21.47], [2.516, 0.606, 21.661], [2.834, 9.35, 23.472], [1.24, 5.735, 19.834], [0.198, 3.954, 19.338], [10.028, 7.988, 19.398], [6.834, 2.308, 19.837], [8.083, 5.861, 23.485], [9.236, 0.606, 23.055], [5.243, 0.613, 21.472], [1.397, 2.353, 21.96], [0.36, 0.862, 17.09], [5.272, 9.354, 23.419], [7.305, 0.566, 17.602], [6.649, 5.855, 21.956], [2.021, 7.212, 14.549], [7.764, 4.106, 21.677], [3.773, 7.639, 18.96], [2.834, 5.855, 23.483], [5.697, 7.718, 19.26], [6.651, 9.357, 21.955], [9.441, 2.123, 19.034], [2.184, 9.29, 14.984], [7.525, 9.056, 16.818], [9.06, 5.075, 19.142], [3.981, 7.6, 23.046], [1.396, 5.85, 21.959], [8.085, 9.356, 23.483], [2.382, 6.45, 18.327], [0.023, 5.857, 23.431], [6.648, 2.356, 21.962], [2.212, 6.151, 16.241], [6.383, 8.973, 15.004], [4.188, 7.362, 14.308], [0.522, 7.368, 17.866], [10.223, 3.994, 15.093], [8.809, 10.052, 15.514], [0.799, 4.223, 17.435], [2.248, 7.556, 12.458], [8.085, 2.355, 23.49], [5.272, 5.854, 23.423], [0.024, 2.352, 23.434], [2.513, 4.102, 21.674], [5.699, 8.782, 17.55], [4.131, 0.567, 15.99], [2.131, 5.142, 13.864], [1.159, 9.243, 19.849], [9.434, 5.858, 16.699], [8.856, 1.99, 16.163], [9.969, 3.555, 13.176], [6.325, 8.939, 11.356], [4.551, 9.769, 14.145], [6.639, 9.52, 19.865], [5.536, 3.291, 17.874], [7.876, 7.197, 15.666], [4.893, 0.86, 18.221], [8.313, 7.753, 18.219], [6.443, 5.86, 19.65], [1.661, 1.463, 12.9], [8.882, 8.545, 13.879], [2.478, 8.767, 10.14], [3.797, 5.294, 12.134]]}, "run_times": ["melt and quench of 2 cells with the learned potential PET-MAD, 64 runs (163 atoms): 2,840 to 6,545 s each on 4 vCPUs (AMD EPYC, Intel Xeon).", "r²SCAN relaxation, 112 runs (163 atoms): 130 to 1,193 s each on 16 vCPUs (AMD EPYC, Intel Xeon).", "HSE06 single point, 4 runs (163 atoms): 837 to 1,008 s each on 16 vCPUs (Intel Xeon)."]}